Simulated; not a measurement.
{"formula": "CaZrGeO5", "space_group": "P-1", "property": "point defect", "of": {"defect": "F on O's site", "site": ["O", "2i", 0.2829, 0.3748, 0.6045]}, "method": {"name": "r²SCAN supercell at one k-point, searched from several starting structures in PBEsol, corrected for its size, and set against HSE06's band edges", "program": "VASP 6.6.1, with our DFT code for the band edges and the permittivity, and pydefect 0.10.1 for the correction", "known_error": "Twenty donors' levels were 0.15 eV from measured ones on average, but the seven deeper than 0.1 eV were 0.4 off and the worst 1.4; formation energies were 0.5 eV off for Schottky and Frenkel pairs, nearly all in halides, and a like calculation of neutral oxygen vacancies was 0.8 eV off."}, "notes": ["The remaining notes are on the crystal's structure and ground state.", "The gap in r²SCAN is typically 20 to 30% too narrow, by our tests."], "caution": "Some of these results are doubtful; see the notes after them.", "values": {"host_band_gap_eV": 5.67, "stable_charges": [1, -1], "transition_levels": [{"charges": "+1/-1", "above_valence_band_eV": 3.88, "below_conduction_band_eV": 1.78}], "formation_energy_with_fermi_level_at_valence_band_top_eV": {"+1": -2.06, "0": 2.32, "-1": 5.71}, "formation_energy_with_fermi_level_in_mid_gap_eV": 0.77, "growth_for_these_energies": {"favours_the_defect": "most", "chemical_potentials_from_elements_at_0_K_eV": {"F": -4.23, "O": -2.8}, "in_equilibrium_with": ["the phases into which the crystal would decompose, in its place", "elemental Ge", "solid CaGeO₃ from the Materials Project", "solid CaF₂ from the Materials Project", "solid CaGe₂O₅ from the Materials Project"]}, "capture_of_a_carrier": {"charge_before": -1, "captures": "hole", "zero_phonon_line_eV": 3.38, "relaxation_energy_eV": 1.61, "mean_phonon_energy_meV": 52, "huang_rhys_factor": 30.7, "classical_barrier_to_nonradiative_capture_eV": 0.49, "emission_peak_if_radiative_eV": 1.78, "emission_width_at_300_K_eV": 0.78}}, "structure": {"cell": {"a": 5.579, "b": 5.79, "c": 7.469, "alpha": 104.42, "beta": 101.78, "gamma": 107.29}, "sites": [["Ca", "2i", 0.3462, 0.6811, 0.2052], ["Zr", "1a", 0, 0, 0], ["Zr", "1b", 0, 0, 0.5], ["Ge", "2i", 0.3148, 0.6747, 0.7508], ["O", "2i", 0.0734, 0.6627, 0.8728], ["O", "2i", 0.1028, 0.9303, 0.2509], ["O", "2i", 0.2829, 0.3748, 0.6045], ["O", "2i", 0.3112, 0.891, 0.6251], ["O", "2i", 0.3975, 0.2459, 0.0567]], "relaxed_in": "r²SCAN", "starting_structure": "a calculated one from the Materials Project"}, "ground_state": {"method": "r²SCAN", "program": "our DFT code", "energy_above_hull_meV_per_atom": 10, "magnetic_order": "none"}, "notes_on_the_results": {"notes": ["Charges from +1 to −1 were calculated, in a supercell of 80 atoms whose images lie 10.5 Å apart. There, at one mean-value k-point, away from Γ, VASP relaxed 14 defect structures with PBEsol, and then, with r²SCAN, the best at each charge that the defect held. A relaxation stops, often at its first step in the second functional, once it is predicted to gain under 4 meV more in the first or 8 meV in the second, and that gain is counted. One that runs out of steps may have up to 50 meV left. The size correction (after Kumagai and Oba) uses a static permittivity of 13 to 20 by axis. Of three sites it is on the one that is lowest at a charge of +1, by 0.11 and 0.17 eV in PBEsol. Its other charges were started only there, and on another site its levels may differ. Of the five sites that O has, only three were calculated.", "Aligned by the mean electrostatic potential, HSE06's valence-band top lies 0.77 eV below r²SCAN's, and its conduction-band bottom 0.36 eV above r²SCAN's, whose gap is 4.54 eV with the supercell's settings. Unless it is said below, a deep level stays put while those edges move, so its depth changes by that edge's shift.", "The level (+1/−1) takes more than one electron at once (negative U), and there the charge 0 lies 0.50 eV higher.", "At a charge of +1, it has 1 Ge at 1.85 Å, 1 Zr at 2.33 Å and 1 Ca at 2.53 Å, where O had 1 Ge at 1.74 Å, 1 Zr at 2.10 Å and 1 Ca at 2.41 Å. At a charge of −1, it has 1 Zr at 2.14 Å, 1 Ca at 2.21 Å, 3 O at 2.51 to 2.60 Å and 1 Ge at 2.57 Å, where O had 1 Ge at 1.74 Å, 1 Zr at 2.10 Å and 1 Ca at 2.41 Å, and lies 1.1 Å off the site.", "These energies put the crystal 10 meV per atom above its competing phases of other formulas, which is within the functional's error, so it is taken as level with them, which narrows the chemical potentials' range or fixes them.", "At a charge of −1 the defect can capture a hole from the valence-band top, which frees 3.38 eV. The atoms then move, by 4.6 amu^½ Å in mass-weighted distance, and give 1.61 eV to phonons, so the emission peaks at 1.78 eV. Of that relaxation, 0.38 eV is the correction for the cell's size, mostly for the ions' polarisation beyond it. The motion and its forces are only those within the cell. By the forces that set off that motion, the phonons' mean energy is 52 meV, and so the Huang–Rhys factor is 31. That makes the band 0.68 eV wide at half its height in the cold, and 0.78 eV at 300 K. The two states' parabolas cross 0.49 eV up, which is the classical barrier to capture without light. Any error in HSE06's gap passes into these energies. This capture is at the level (0/−1), 3.38 eV above the valence-band top and 2.28 eV below the conduction-band bottom. That isn't among the levels above, since the state at a charge of 0 misses being stable by 0.50 eV where it comes nearest. In that state, with one unpaired electron and 44% of the atoms' spin on one Ge, it has 1 Zr at 2.18 Å, 1 Ge at 2.22 Å, 1 Ca at 2.28 Å and 1 O at 2.64 Å, where O had 1 Ge at 1.74 Å, 1 Zr at 2.10 Å and 1 Ca at 2.41 Å, and lies 0.6 Å off the site. Stiff modes rule the phonons' mean energy, so the Huang–Rhys factor is a lower bound. The hole is taken from its band's edge, though by this method it first traps itself in this crystal, by 1.11 eV, which would lower the zero-phonon line by as much. In our tests in GaN, this method's emission peaks were 0.15 to 0.9 eV too low.", "F₂ and O₂ are taken as no richer than at 1000 K and 1 bar, and all else is at 0 K. With the Fermi level less than 2.06 eV above the valence-band top its energy is below zero, so it would form until it had pushed the Fermi level back.", "Only the nearest neighbours are listed, so longer bonds may be left out. HSE06 often makes so wide a gap too narrow, by a few tenths of an eV or, in the widest, by over 2 eV, so levels may lie further from one edge or both than is given, and one just inside the true gap may be missed. The edges' error also passes into the formation energies of charged states, and of those with a shallow or localised carrier."]}, "run_times": {"this_property": ["Our DFT code, r²SCAN single point (16 atoms, 48 k-points): 13 s on 4 vCPUs (AMD EPYC).", "Our DFT code, HSE06 single point with band energies (16 atoms, 36 k-points, bands at 2 k-points): 76 s on 16 vCPUs (AMD EPYC).", "Our DFT code, r²SCAN single point with band energies (16 atoms, 120 k-points, bands at 4 k-points): 9 s on 16 vCPUs (AMD EPYC).", "Our DFT code, r²SCAN DFPT Γ-point phonons, permittivity and Born charges with their ground state (16 atoms, 48 k-points, further k-points of its own for the field's response): 41 s on 16 vCPUs (AMD EPYC).", "pydefect, finite-size charge corrections, 14 runs: 2 to 3 s each on 4 vCPUs (AMD EPYC), summing to 36 s.", "Its runs, timed or not, include those on the perfect crystal, and any on an element, but not those behind its hull of competing phases."]}}